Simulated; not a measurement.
{"formula": "Mg2V2O7", "space_group": "P2_1/c", "property": "point defect", "of": {"defect": "Si on V's site", "site": ["V", "4e", 0.1931, 0.02, 0.8143]}, "method": {"name": "HSE06 supercell at one k-point, with the atoms held where r²SCAN left them after a search in PBEsol, and corrected for its size", "program": "VASP 6.6.1, with our DFT code for the band gap and the permittivities, and pydefect 0.10.1 for the correction", "known_error": "Only two deep acceptors' levels were checked, which were 0.06 and 0.13 eV deeper than measured; it binds localised holes less deeply than our study in r²SCAN, by up to 2 eV in the widest gaps."}, "notes": ["Only the nearest neighbours are listed, so longer bonds may be left out.", "In such a compound of V, HSE06's gap may be too wide as well as too narrow, and the levels' depths err with it.", "The remaining notes are on the crystal's structure and ground state.", "In our tests on thirteen oxides of pentavalent V, the gap in r²SCAN was from 13% narrower than the measured one to 30% wider, and more often wider."], "caution": "Some of these results are doubtful; see the notes after them.", "values": {"host_band_gap_eV": 4.78, "stable_charges": [0, -1], "further_charges_may_be_stable": true, "transition_levels": [{"charges": "0/-1", "above_valence_band_eV": 1.25, "below_conduction_band_eV": 3.54}]}, "structure": {"cell": {"a": 6.602, "b": 8.388, "c": 9.457, "beta": 100.71}, "sites": [["Mg", "4e", 0.1469, 0.1215, 0.4637], ["Mg", "4e", 0.3077, 0.1105, 0.1811], ["V", "4e", 0.1931, 0.02, 0.8143], ["V", "4e", 0.3595, 0.7419, 0.0308], ["O", "4e", 0.0288, 0.0781, 0.2472], ["O", "4e", 0.149, 0.6216, 0.9956], ["O", "4e", 0.1718, 0.1309, 0.9598], ["O", "4e", 0.2519, 0.1406, 0.6845], ["O", "4e", 0.3226, 0.6278, 0.652], ["O", "4e", 0.3917, 0.6297, 0.3767], ["O", "4e", 0.4295, 0.1307, 0.399]], "relaxed_in": "r²SCAN", "starting_structure": "a measured one from the Crystallography Open Database"}, "ground_state": {"method": "r²SCAN", "program": "our DFT code", "energy_above_hull_meV_per_atom": 0, "magnetic_order": "none"}, "notes_on_the_results": {"notes": ["Charges from +3 to −1 were calculated, in a supercell of 88 atoms whose images lie 10.5 Å apart. There, at one mean-value k-point, away from Γ, VASP relaxed 18 defect structures with PBEsol, and then, with r²SCAN, the best at each charge that the defect held. A relaxation stops, often at its first step in the second functional, once it is predicted to gain under 4 meV more in the first or 8 meV in the second, and that gain is counted. One that runs out of steps may have up to 50 meV left. The size correction (after Kumagai and Oba) uses a static permittivity of 7.2 to 9.2 by axis. Of two sites it is on the one that is lowest at a charge of −1, by 0.41 eV in PBEsol. Its other charges were started only there, and on another site its levels may differ.", "VASP then ran HSE06 on two of the defect's structures and on the perfect cell, with the atoms held. Those are the states that were stable in r²SCAN or might become so, and the hybrid hasn't tested any other charge. The valence-band top is the perfect cell's highest level, moved by r²SCAN's step from its k-point to the true top, and the gap of 4.8 eV is HSE06's by our DFT code.", "As the Fermi level rises through the gap, the defect's charge goes from 0 to −1. (0/−1) lies 1.25 eV above the valence-band top and 3.54 eV below the conduction-band bottom. No positive state was found to be stable in the gap (but no starting structure put a second hole into the first one's distortion).", "Counting from the valence-band top, the study from r²SCAN's energies, in the same gap, has (0/−1) at 1.86 eV. That study's energy at a charge of 0 isn't plain r²SCAN's, whose self-interaction tends to spread a carrier. The trapped hole's energy is taken from its orbital, as calculated in the same structure without that carrier.", "At a charge of −1, it has 4 O at 1.63 to 1.76 Å, where V had 4 O at 1.69 to 1.83 Å. At a charge of 0, with one unpaired electron and 66% of the atoms' spin on one O, it has 4 O at 1.60 to 1.71 Å, where V had 4 O at 1.69 to 1.83 Å.", "At a charge of 0, HSE06 leaves a force of 0.9 eV/Å, net of any in the perfect cell, on an atom, so that state might gain up to some tenths of an eV by relaxing. With self-interaction taken out, the study in r²SCAN traps a hole 1.86 eV from the valence-band top, at a charge of 0. Methods can differ by half an eV or more on such a carrier, even on one structure."]}, "run_times": {"this_property": ["Our DFT code, r²SCAN single point (44 atoms, 24 k-points): 8 s on 16 vCPUs (AMD EPYC).", "Our DFT code, HSE06 single point with band energies (44 atoms, 12 k-points, bands at 3 k-points): 3.8 min on 16 vCPUs (AMD EPYC).", "Our DFT code, r²SCAN single point with band energies (44 atoms, 36 k-points, bands at 4 k-points): 12 s on 16 vCPUs (AMD EPYC).", "Our DFT code, r²SCAN DFPT Γ-point phonons, permittivity and Born charges with their ground state (44 atoms, 24 k-points, further k-points of its own for the field's response): 3.5 min on 16 vCPUs (AMD EPYC).", "pydefect, finite-size charge corrections, 25 runs: 2 to 4 s each on 4 vCPUs, summing to 59 s.", "Its runs, timed or not, include those on the perfect crystal, and the semilocal search for the defect's structures."]}}